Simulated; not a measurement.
{"material": "amorphous SiO₂/largely crystalline HfO₂ with an oxide layer of Nb, at 3.6×10¹⁴ cations/cm²", "family": "thinner and thicker dipole layers between amorphous silica and largely crystalline hafnia", "design": {"dopant": "Nb", "codopant": null, "share": 50, "cations": 4}, "added_cations_1e14_per_cm2": {"Nb": 3.63}, "method": "Learned potentials made this structure. NEP89 quenched the two films, and PET-MAD relaxed them, and then, with every mass set to 25 u, melted the middle of the stack at 5000 K, held it at 3200 K for 4.5 ps, cooled it to 1400 K in 9 ps and then to 100 K, and relaxed it. r²SCAN at 500 eV (PAW, Γ point, dipole correction) then relaxed it for up to 12 steps, towards 0.12 eV/Å. Atoms tagged 0 stayed where the potentials put them, and those tagged 2 moved as one body. The undoped stacks' and crystalline oxides' values were calculated beforehand in the DFT code, with the same PAW files. A threshold shift is the vacuum step of a blank, which is the same stack with a layer of HfO₂, less this stack's. The blank's layer has as many cations as this one. What HSE06 adds to the blank is taken from a blank with eight. No cell was tested for whether bonds still join the silica to the hafnia.", "check_against_measurements": "At this dose the method failed its check. With La, Al and Y, mean shifts from the blank were 0.165 V off, where predicting no shift gives 0.166, though the three came out in the measured order. From the stack with no layer, which wasn't the check's zero, they were 0.05 V off. The measured values were interpolated or scaled from other doses, and the other elements and quantities are unchecked at this one. No measured shift was compared for Nb.", "limits": "There is no silicon channel, gate metal or fixed charge, and the layer was put at the interface by hand. The potentials have no explicit long-range electrostatics. PET-MAD's energies favour large dipoles more than r²SCAN's do, so it probably exaggerates differences between layers. The slab's free faces can set its gap. The melt's height is fixed by an assumed volume for each oxide, which the added thickness mostly repeats.", "note": "This is one small glass. Its step scatters from glass to glass by 0.6 to 1.2 V, depending on the layer, so only the mean of many is a prediction. A state's shares are as the DFT code divides it among the atoms, and another division would give other shares.", "zero_of_the_shifts": "The blank only adds HfO₂ to HfO₂, which should shift nothing, yet its vacuum step lies 0.21 ± 0.05 V from that of the stack with no layer, for an unknown cause. So the zero of these shifts is unsure by about that much, and those from the blank were mostly more negative than the measured ones.", "threshold_shift_of_all_cells_V": {"mean": -0.245, "standard_error": 0.067, "cells": 128, "mean_from_the_stack_with_no_layer": -0.032}, "r2SCAN": {"vacuum_step_hafnia_less_silica_eV": -0.802, "slab_gap_eV": 3.041, "highest_filled_state_shares": {"O": 0.95, "Si": 0.0, "Hf": 0.05, "Nb": 0.0}, "lowest_empty_state_shares": {"O": 0.33, "Si": 0.0, "Hf": 0.05, "Nb": 0.62}, "threshold_shift_V": -1.05, "largest_force_left_eV_per_angstrom": 0.089, "dopants": {"Nb": {"effective_coordination_number": 4.53, "oxygen_bond_angstrom": 1.899, "share_of_its_oxygens_on_Si": 0.18, "share_of_its_oxygens_on_Hf": 0.71}}, "Si_O_Si_bridges": 43, "oxygens_on_one_Si": 9, "O_O_bonds": 0}, "structure_from_the_learned_potentials": {"cell_angstrom": [10.5, 10.5, 28.0], "elements": "O O O O Si O Si O O O O O Si O O Si Si Si O Si Si O O O Si O Si O O Si O O O Si O O O O O Si Si O O Si O O O O O Si Si O O O O O O Si Si O Si O O O Si Si O O Si O O Si O O Hf Hf O O O O O O O O O Hf Hf O Hf O Hf Hf Hf Hf O O Hf O Hf O O O O O O O O Hf Hf O Hf Hf Hf O O O Hf O O O O O O Hf O Hf O O O O O O Hf Hf O O O Hf O O O O Hf Hf O O O O O O Nb Nb Nb O O O O Nb", "tags": "10110000110111101011100100001110110111110001000101110100000011100101001011211212112221121211122221221211121222221122222121121111121221211112221211111111111111", "positions_angstrom": [[2.787, 7.041, 10.548], [8.443, 6.073, 7.699], [6.461, 4.632, 12.247], [5.75, 10.367, 11.915], [9.724, 2.888, 8.18], [2.887, 0.908, 7.884], [4.263, 3.494, 6.852], [10.034, 6.24, 5.689], [0.521, 9.396, 10.104], [3.45, 0.816, 12.58], [4.219, 4.968, 6.186], [9.9, 6.581, 10.09], [3.499, 1.782, 9.113], [4.877, 5.328, 10.14], [0.797, 6.818, 12.434], [7.697, 0.242, 5.71], [3.101, 2.217, 11.886], [8.454, 5.959, 6.066], [7.024, 1.724, 10.59], [1.958, 2.813, 14.531], [4.927, 4.649, 11.688], [3.634, 6.554, 8.047], [2.22, 6.694, 5.883], [9.227, 0.529, 11.503], [1.938, 1.7, 6.798], [7.77, 4.581, 5.475], [6.352, 8.117, 5.969], [4.83, 7.526, 5.825], [7.799, 5.05, 10.04], [6.034, 0.467, 10.471], [8.743, 3.221, 11.72], [3.028, 2.708, 6.096], [8.901, 8.765, 8.776], [9.038, 5.595, 9.128], [8.655, 2.882, 6.993], [9.31, 1.929, 9.391], [3.945, 5.531, 12.555], [7.895, 4.699, 15.62], [2.498, 2.021, 10.374], [8.609, 1.862, 10.836], [7.491, 9.409, 8.353], [9.236, 10.458, 5.266], [0.541, 7.594, 7.784], [10.181, 9.714, 11.502], [6.641, 9.567, 5.237], [3.904, 3.24, 8.445], [10.012, 4.357, 8.815], [6.706, 9.75, 9.681], [6.643, 8.289, 7.552], [3.749, 6.313, 9.604], [7.964, 4.652, 11.615], [3.748, 8.738, 12.516], [7.672, 0.173, 7.344], [9.289, 8.405, 11.842], [0.144, 10.117, 7.551], [0.609, 8.67, 5.382], [5.844, 3.1, 6.681], [0.024, 8.908, 8.632], [0.727, 7.261, 6.183], [7.322, 1.73, 5.158], [9.873, 6.885, 11.719], [2.093, 2.931, 12.894], [4.441, 3.116, 11.628], [1.306, 0.767, 5.626], [0.179, 10.134, 5.921], [4.472, 10.103, 12.864], [0.671, 2.4, 7.599], [8.831, 5.798, 12.352], [3.73, 6.478, 6.45], [7.495, 7.1, 5.423], [4.747, 0.938, 9.644], [7.357, 3.101, 6.064], [5.59, 3.211, 16.893], [2.053, 8.687, 18.527], [7.368, 7.153, 22.414], [1.3, 3.78, 18.748], [4.484, 7.257, 17.062], [8.516, 1.904, 22.842], [8.155, 1.71, 15.943], [8.842, 3.655, 21.029], [5.171, 1.913, 19.103], [10.121, 8.992, 19.096], [3.265, 5.4, 22.84], [0.868, 3.651, 20.836], [0.829, 8.903, 22.795], [1.282, 0.141, 18.718], [9.004, 9.125, 17.283], [8.517, 8.902, 22.842], [6.157, 3.823, 18.763], [6.116, 3.656, 20.83], [2.743, 7.083, 12.783], [3.713, 1.954, 17.287], [2.958, 8.508, 16.673], [7.368, 3.653, 22.416], [3.271, 8.907, 22.839], [6.075, 8.905, 22.784], [4.707, 8.906, 21.309], [4.888, 4.982, 15.059], [9.959, 8.904, 21.32], [3.27, 1.904, 22.838], [4.921, 5.352, 19.231], [3.587, 3.653, 21.021], [6.282, 2.246, 14.252], [10.365, 3.595, 17.154], [3.025, 7.119, 14.748], [3.592, 7.154, 21.029], [2.922, 0.072, 17.357], [4.707, 1.905, 21.309], [7.371, 0.152, 22.416], [0.826, 1.905, 22.797], [9.959, 1.904, 21.321], [2.121, 3.652, 22.419], [6.25, 10.448, 18.747], [2.244, 9.623, 15.077], [8.84, 7.157, 21.024], [6.071, 5.404, 22.786], [2.121, 7.153, 22.42], [6.118, 7.152, 20.828], [0.87, 7.156, 20.835], [2.018, 5.544, 19.138], [3.591, 0.156, 21.022], [2.302, 1.952, 18.835], [10.495, 0.351, 17.114], [2.126, 0.153, 22.421], [1.785, 4.37, 14.954], [5.752, 7.167, 18.598], [5.49, 0.566, 16.917], [10.275, 1.862, 19.202], [2.937, 3.897, 17.382], [0.823, 5.408, 22.788], [4.916, 8.973, 19.221], [8.513, 5.406, 22.839], [4.704, 5.403, 21.311], [3.068, 5.463, 15.964], [6.075, 1.906, 22.783], [7.196, 8.593, 18.179], [10.012, 5.305, 19.148], [8.907, 5.196, 17.394], [7.565, 9.631, 15.73], [8.844, 0.153, 21.03], [0.869, 0.152, 20.84], [6.118, 0.153, 20.829], [0.812, 7.048, 18.678], [9.955, 5.407, 21.315], [5.148, 10.152, 14.342], [0.693, 9.972, 12.742], [8.116, 0.451, 18.241], [8.043, 3.287, 18.265], [1.77, 6.839, 16.857], [3.223, 2.172, 15.334], [0.656, 10.318, 14.626], [9.251, 1.964, 17.454], [6.516, 0.534, 15.345], [9.569, 7.108, 17.29], [7.123, 5.666, 18.142], [0.705, 1.756, 14.764], [9.995, 9.144, 15.371], [6.296, 3.839, 15.244]]}, "structure_after_r2SCAN": {"cell_angstrom": [10.5, 10.5, 28.0], "elements": "O O O O Si O Si O O O O O Si O O Si Si Si O Si Si O O O Si O Si O O Si O O O Si O O O O O Si Si O O Si O O O O O Si Si O O O O O O Si Si O Si O O O Si Si O O Si O O Si O O Hf Hf O O O O O O O O O Hf Hf O Hf O Hf Hf Hf Hf O O Hf O Hf O O O O O O O O Hf Hf O Hf Hf Hf O O O Hf O O O O O O Hf O Hf O O O O O O Hf Hf O O O Hf O O O O Hf Hf O O O O O O Nb Nb Nb O O O O Nb", "tags": "10110000110111101011100100001110110111110001000101110100000011100101001011211212112221121211122221221211121222221122222121121111121221211112221211111111111111", "positions_angstrom": [[2.708, 7.073, 10.527], [8.443, 6.073, 7.699], [6.386, 4.628, 12.209], [5.668, 10.347, 11.905], [9.724, 2.888, 8.18], [2.887, 0.908, 7.884], [4.263, 3.494, 6.852], [10.034, 6.24, 5.689], [0.482, 9.389, 10.119], [3.347, 0.836, 12.511], [4.219, 4.968, 6.186], [9.84, 6.574, 10.084], [3.467, 1.797, 9.121], [4.797, 5.34, 10.148], [0.706, 6.811, 12.418], [7.697, 0.242, 5.71], [2.984, 2.254, 11.878], [8.454, 5.959, 6.066], [6.965, 1.73, 10.585], [1.706, 2.827, 14.516], [4.844, 4.682, 11.697], [3.634, 6.554, 8.047], [2.22, 6.694, 5.883], [9.145, 0.509, 11.462], [1.938, 1.7, 6.798], [7.77, 4.581, 5.475], [6.352, 8.117, 5.969], [4.83, 7.526, 5.825], [7.76, 5.003, 10.008], [5.989, 0.462, 10.474], [8.679, 3.208, 11.721], [3.028, 2.708, 6.096], [8.898, 8.765, 8.763], [9.009, 5.572, 9.128], [8.655, 2.882, 6.993], [9.271, 1.94, 9.383], [3.899, 5.598, 12.571], [7.554, 4.787, 15.685], [2.431, 2.067, 10.342], [8.554, 1.86, 10.819], [7.491, 9.409, 8.353], [9.236, 10.458, 5.266], [0.541, 7.594, 7.784], [10.098, 9.694, 11.499], [6.641, 9.567, 5.237], [3.904, 3.24, 8.445], [10.012, 4.357, 8.815], [6.694, 9.77, 9.671], [6.643, 8.289, 7.552], [3.691, 6.346, 9.61], [7.891, 4.635, 11.596], [3.632, 8.756, 12.52], [7.672, 0.173, 7.344], [9.19, 8.39, 11.805], [0.144, 10.117, 7.551], [0.609, 8.67, 5.382], [5.844, 3.1, 6.681], [0.024, 8.908, 8.632], [0.727, 7.261, 6.183], [7.322, 1.73, 5.158], [9.787, 6.874, 11.708], [1.938, 2.92, 12.883], [4.318, 3.165, 11.657], [1.306, 0.767, 5.626], [0.179, 10.134, 5.921], [4.357, 10.129, 12.829], [0.671, 2.4, 7.599], [8.743, 5.79, 12.331], [3.73, 6.478, 6.45], [7.495, 7.1, 5.423], [4.697, 0.938, 9.661], [7.357, 3.101, 6.064], [5.248, 3.254, 16.974], [1.702, 8.745, 18.607], [6.994, 7.221, 22.465], [0.935, 3.843, 18.804], [4.165, 7.319, 17.111], [8.141, 1.972, 22.893], [7.782, 1.838, 15.997], [8.468, 3.723, 21.08], [4.804, 1.972, 19.156], [9.766, 9.074, 19.137], [2.891, 5.468, 22.89], [0.494, 3.719, 20.887], [0.455, 8.971, 22.846], [0.917, 0.202, 18.771], [8.663, 9.183, 17.323], [8.143, 8.97, 22.893], [5.803, 3.903, 18.828], [5.742, 3.724, 20.88], [2.642, 7.103, 12.794], [3.358, 2.007, 17.359], [2.637, 8.56, 16.768], [6.994, 3.721, 22.466], [2.897, 8.975, 22.889], [5.701, 8.973, 22.834], [4.333, 8.974, 21.36], [4.548, 5.012, 15.138], [9.585, 8.972, 21.371], [2.896, 1.972, 22.889], [4.561, 5.425, 19.277], [3.213, 3.721, 21.072], [5.911, 2.326, 14.32], [10.01, 3.661, 17.2], [2.746, 7.131, 14.758], [3.217, 7.222, 21.08], [2.552, 0.134, 17.427], [4.333, 1.973, 21.359], [6.997, 0.22, 22.466], [0.452, 1.973, 22.848], [9.584, 1.972, 21.372], [1.746, 3.72, 22.47], [5.895, 10.51, 18.801], [2.009, 9.661, 15.135], [8.466, 7.225, 21.075], [5.696, 5.472, 22.837], [1.746, 7.221, 22.47], [5.743, 7.22, 20.878], [0.496, 7.224, 20.886], [1.662, 5.605, 19.177], [3.216, 0.224, 21.073], [1.935, 2.014, 18.9], [10.151, 0.451, 17.155], [1.751, 0.221, 22.471], [1.502, 4.387, 14.92], [5.412, 7.236, 18.661], [5.131, 0.589, 16.967], [9.901, 1.935, 19.256], [2.567, 3.943, 17.42], [0.449, 5.476, 22.838], [4.559, 9.04, 19.266], [8.139, 5.474, 22.889], [4.33, 5.471, 21.362], [2.71, 5.499, 15.996], [5.7, 1.974, 22.833], [6.848, 8.664, 18.222], [9.658, 5.374, 19.199], [8.546, 5.268, 17.444], [7.28, 9.721, 15.779], [8.469, 0.221, 21.08], [0.495, 0.22, 20.89], [5.744, 0.221, 20.88], [0.464, 7.112, 18.723], [9.58, 5.475, 21.365], [4.95, 10.208, 14.331], [0.55, 9.958, 12.779], [7.759, 0.526, 18.29], [7.69, 3.367, 18.333], [1.441, 6.905, 16.895], [2.931, 2.2, 15.384], [0.422, 10.333, 14.658], [8.89, 2.037, 17.524], [6.209, 0.612, 15.42], [9.222, 7.174, 17.344], [6.773, 5.733, 18.216], [0.446, 1.776, 14.721], [9.741, 9.198, 15.436], [5.965, 3.889, 15.335]]}, "run_times": ["melt and quench of 2 cells with the learned potential PET-MAD, 64 runs (158 atoms): 1,985 to 5,702 s each on 4 vCPUs (AMD EPYC, Intel Xeon).", "r²SCAN relaxation, 128 runs (158 atoms): 85 to 743 s each on 16 vCPUs (AMD EPYC, Intel Xeon).", "HSE06 single point, 4 runs (158 atoms): 402 to 542 s each on 16 vCPUs (AMD EPYC)."]}